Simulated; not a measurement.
{"material": "amorphous Be₂Ga₂O₅ on 4H-SiC", "family": "amorphous insulators on GaN and silicon carbide", "design": {"channel": "4H-SiC", "host": "Be", "guest": "Ga", "share": 0.5, "nitrogen": 0}, "what": "one periodic stack of amorphous Be₂Ga₂O₅ and 4H-SiC(0001), with two interfaces", "formula": "Be28Ga28C120H24O82Si120", "method": "Quenched from the melt with the learned potential PET-MAD, and partly relaxed in r²SCAN with the channel's inner planes held. The barriers use this stack's line-up, HSE06 edges for the channel, and dielectric-dependent PBE0 edges for the vibrating glass. The channel is two mirrored halves, whose backs are capped with hydrogen and face each other across a gap.", "check_against_measurements": {"summary": "Barriers for holes were compared with 18 photoemission values from three groups, mostly of simple oxides on GaN. A change of insulator within one group's values was 0.63 eV off, against 1.03 eV for predicting no change, but among the metal oxides alone it was hardly better than predicting no change. Barriers for electrons failed the same check (1.6 eV off, no better than no change), and oxynitrides, the interface's own dipole and the other properties are unchecked.", "properties": {"barrier for holes": {"bar": "missed, with an error in a change of 0.63 eV, where 0.5 was allowed and predicting no change gives 1.03", "least_change_taken_as_resolved": "0.65 eV"}}, "failed": {"barrier for electrons": "an error in a change of 1.63 eV, against a bar of 0.50 and 1.60 for predicting no change"}}, "known_limit": "Against 12 measured cases on GaN and SiC, ten of this method's conduction edges were within about 0.8 eV, as often high as low. MgO's was about 3 eV too low, and that of an oxide of Al and Ti 1.5 eV too high. So a change in the barrier for electrons between insulators was no better than predicting none.", "caveats": ["By our own rule, a cell is partly crystallised if its cations' strongest Bragg peak is over half a perfect crystal's. Glassy ones have 0.15 to 0.4 of it, and some lie between.", "The hybrid's gaps of these glasses can miss those of real films by about 2 eV either way. Silica's is 9.9 eV against a measured 8.9 (Afanas'ev and Stesmans, 2000), and MgO's barriers on GaN are 2.3 eV for holes and 0.1 for electrons, against a measured 1.2 and 2.8 (Supardan and colleagues, 2019)."], "quench_ps": 13.8, "partly_crystallised": false, "strongest_bragg_peak_of_the_cations": 0.287, "barriers_ev": {"electrons": 0.193, "holes": 2.628}, "r2scan_gap_at_one_k_point_ev": 2.832, "largest_force_left_ev_angstrom": 0.111, "structure_from_learned_potential": {"lattice_angstrom": [[9.228, 5.328, 0.0], [-9.228, 5.328, 0.0], [0.0, 0.0, 44.701]], "sites_fractional": [["Si", 0.001, 0.5007, 0.6125], ["Si", 0.1655, 0.8338, 0.6117], ["Si", 0.0007, 0.0025, 0.6131], ["Si", 0.1692, 0.3357, 0.6147], ["Si", 0.3361, 0.6693, 0.614], ["Si", 0.3334, 0.1681, 0.612], ["Si", 0.5004, 0.5012, 0.6133], ["Si", 0.6688, 0.8386, 0.6138], ["Si", 0.5032, 0.0044, 0.6132], ["Si", 0.6663, 0.3346, 0.6126], ["Si", 0.8348, 0.6687, 0.6125], ["Si", 0.8316, 0.1695, 0.6139], ["C", 0.1678, 0.6677, 0.5991], ["C", 0.3343, 0.001, 0.5991], ["C", 0.1669, 0.1686, 0.5993], ["C", 0.334, 0.501, 0.5996], ["C", 0.5025, 0.837, 0.5995], ["C", 0.5001, 0.3347, 0.5988], ["C", 0.6674, 0.6697, 0.5999], ["C", 0.8347, 0.0039, 0.5996], ["C", 0.6677, 0.1697, 0.5984], ["C", 0.8335, 0.5013, 0.5988], ["C", 0.9994, 0.8355, 0.5983], ["C", 0.0012, 0.3336, 0.6], ["Si", 0.1669, 0.6667, 0.5568], ["Si", 0.3337, 0.0001, 0.5567], ["Si", 0.1665, 0.1671, 0.5569], ["Si", 0.3332, 0.4999, 0.5572], ["Si", 0.5006, 0.834, 0.5571], ["Si", 0.4999, 0.3335, 0.5566], ["Si", 0.6666, 0.6674, 0.5571], ["Si", 0.8335, 0.0008, 0.5571], ["Si", 0.6669, 0.1671, 0.5566], ["Si", 0.8332, 0.5001, 0.5567], ["Si", 0.9996, 0.8336, 0.5565], ["Si", 0.0002, 0.3331, 0.5572], ["C", 0.1667, 0.5, 0.5428], ["C", 0.3333, 0.8333, 0.5428], ["C", 0.1667, 1.0, 0.5428], ["C", 0.3333, 0.3333, 0.5428], ["C", 0.5, 0.6667, 0.5428], ["C", 0.5, 0.1667, 0.5428], ["C", 0.6667, 0.5, 0.5428], ["C", 0.8333, 0.8333, 0.5428], ["C", 0.6667, 1.0, 0.5428], ["C", 0.8333, 0.3333, 0.5428], ["C", 0.0, 0.6667, 0.5428], ["C", 0.0, 0.1667, 0.5428], ["Si", 0.1667, 0.5, 0.5004], ["Si", 0.3333, 0.8333, 0.5004], ["Si", 0.1667, 1.0, 0.5004], ["Si", 0.3333, 0.3333, 0.5004], ["Si", 0.5, 0.6667, 0.5004], ["Si", 0.5, 0.1667, 0.5004], ["Si", 0.6667, 0.5, 0.5004], ["Si", 0.8333, 0.8333, 0.5004], ["Si", 0.6667, 1.0, 0.5004], ["Si", 0.8333, 0.3333, 0.5004], ["Si", 0.0, 0.6667, 0.5004], ["Si", 0.0, 0.1667, 0.5004], ["C", 0.1667, 0.6667, 0.4863], ["C", 0.3333, 0.0, 0.4863], ["C", 0.1667, 0.1667, 0.4863], ["C", 0.3333, 0.5, 0.4863], ["C", 0.5, 0.8333, 0.4863], ["C", 0.5, 0.3333, 0.4863], ["C", 0.6667, 0.6667, 0.4863], ["C", 0.8333, 0.0, 0.4863], ["C", 0.6667, 0.1667, 0.4863], ["C", 0.8333, 0.5, 0.4863], ["C", 0.0, 0.8333, 0.4863], ["C", 0.0, 0.3333, 0.4863], ["Si", 0.1667, 0.6667, 0.4441], ["Si", 0.3333, 0.0, 0.4441], ["Si", 0.1667, 0.1667, 0.4441], ["Si", 0.3333, 0.5, 0.4441], ["Si", 0.5, 0.8333, 0.4441], ["Si", 0.5, 0.3333, 0.4441], ["Si", 0.6667, 0.6667, 0.4441], ["Si", 0.8333, 0.0, 0.4441], ["Si", 0.6667, 0.1667, 0.4441], ["Si", 0.8333, 0.5, 0.4441], ["Si", 0.0, 0.8333, 0.4441], ["Si", 0.0, 0.3333, 0.4441], ["C", 1.0, 0.5, 0.4301], ["C", 0.1667, 0.8333, 0.4301], ["C", 0.0, 0.0, 0.4301], ["C", 0.1667, 0.3333, 0.4301], ["C", 0.3333, 0.6667, 0.4301], ["C", 0.3333, 0.1667, 0.4301], ["C", 0.5, 0.5, 0.4301], ["C", 0.6667, 0.8333, 0.4301], ["C", 0.5, 1.0, 0.4301], ["C", 0.6667, 0.3333, 0.4301], ["C", 0.8333, 0.6667, 0.4301], ["C", 0.8333, 0.1667, 0.4301], ["Si", 1.0, 0.5, 0.3877], ["Si", 0.1667, 0.8333, 0.3877], ["Si", 0.0, 0.0, 0.3877], ["Si", 0.1667, 0.3333, 0.3877], ["Si", 0.3333, 0.6667, 0.3877], ["Si", 0.3333, 0.1667, 0.3877], ["Si", 0.5, 0.5, 0.3877], ["Si", 0.6667, 0.8333, 0.3877], ["Si", 0.5, 1.0, 0.3877], ["Si", 0.6667, 0.3333, 0.3877], ["Si", 0.8333, 0.6667, 0.3877], ["Si", 0.8333, 0.1667, 0.3877], ["C", 0.1667, 0.6667, 0.3736], ["C", 0.3333, 0.0, 0.3736], ["C", 0.1667, 0.1667, 0.3736], ["C", 0.3333, 0.5, 0.3736], ["C", 0.5, 0.8333, 0.3736], ["C", 0.5, 0.3333, 0.3736], ["C", 0.6667, 0.6667, 0.3736], ["C", 0.8333, 0.0, 0.3736], ["C", 0.6667, 0.1667, 0.3736], ["C", 0.8333, 0.5, 0.3736], ["C", 0.0, 0.8333, 0.3736], ["C", 0.0, 0.3333, 0.3736], ["H", 0.1667, 0.6667, 0.3497], ["H", 0.3333, 0.0, 0.3497], ["H", 0.1667, 0.1667, 0.3497], ["H", 0.3333, 0.5, 0.3497], ["H", 0.5, 0.8333, 0.3497], ["H", 0.5, 0.3333, 0.3497], ["H", 0.6667, 0.6667, 0.3497], ["H", 0.8333, 0.0, 0.3497], ["H", 0.6667, 0.1667, 0.3497], ["H", 0.8333, 0.5, 0.3497], ["H", 0.0, 0.8333, 0.3497], ["H", 0.0, 0.3333, 0.3497], ["Si", 0.9963, 0.4985, 0.0011], ["Si", 0.1751, 0.8397, 0.9999], ["Si", 0.9923, 0.9926, 0.9988], ["Si", 0.1604, 0.3347, 0.9996], ["Si", 0.3332, 0.6695, 0.9998], ["Si", 0.3303, 0.1681, 0.0013], ["Si", 0.4961, 0.5001, 0.9979], ["Si", 0.6605, 0.8295, 0.9999], ["Si", 0.5043, 0.0103, 0.0018], ["Si", 0.6698, 0.337, 0.001], ["Si", 0.8338, 0.6624, 0.9991], ["Si", 0.8302, 0.1661, 0.0007], ["C", 0.166, 0.6677, 0.0132], ["C", 0.3355, 0.0047, 0.0156], ["C", 0.1609, 0.1654, 0.0127], ["C", 0.3312, 0.5013, 0.0134], ["C", 0.4988, 0.8369, 0.0137], ["C", 0.4996, 0.3355, 0.0131], ["C", 0.6655, 0.6655, 0.013], ["C", 0.8293, 0.9977, 0.0135], ["C", 0.669, 0.171, 0.0156], ["C", 0.8333, 0.5004, 0.0156], ["C", 0.0024, 0.8326, 0.0128], ["C", 0.996, 0.3324, 0.0149], ["Si", 0.1665, 0.6669, 0.0561], ["Si", 0.3336, 0.0008, 0.057], ["Si", 0.1651, 0.1661, 0.0558], ["Si", 0.3331, 0.5004, 0.0558], ["Si", 0.4999, 0.8338, 0.0563], ["Si", 0.5002, 0.3343, 0.056], ["Si", 0.6664, 0.6661, 0.0557], ["Si", 0.8327, 0.9995, 0.0561], ["Si", 0.6674, 0.1677, 0.0571], ["Si", 0.8333, 0.5, 0.0569], ["Si", 0.0005, 0.8332, 0.0557], ["Si", 0.9991, 0.333, 0.0567], ["C", 0.1667, 0.5, 0.0703], ["C", 0.3333, 0.8333, 0.0703], ["C", 0.1667, 1.0, 0.0703], ["C", 0.3333, 0.3333, 0.0703], ["C", 0.5, 0.6667, 0.0703], ["C", 0.5, 0.1667, 0.0703], ["C", 0.6667, 0.5, 0.0703], ["C", 0.8333, 0.8333, 0.0703], ["C", 0.6667, 1.0, 0.0703], ["C", 0.8333, 0.3333, 0.0703], ["C", 0.0, 0.6667, 0.0703], ["C", 0.0, 0.1667, 0.0703], ["Si", 0.1667, 0.5, 0.1127], ["Si", 0.3333, 0.8333, 0.1127], ["Si", 0.1667, 1.0, 0.1127], ["Si", 0.3333, 0.3333, 0.1127], ["Si", 0.5, 0.6667, 0.1127], ["Si", 0.5, 0.1667, 0.1127], ["Si", 0.6667, 0.5, 0.1127], ["Si", 0.8333, 0.8333, 0.1127], ["Si", 0.6667, 1.0, 0.1127], ["Si", 0.8333, 0.3333, 0.1127], ["Si", 0.0, 0.6667, 0.1127], ["Si", 0.0, 0.1667, 0.1127], ["C", 0.1667, 0.6667, 0.1268], ["C", 0.3333, 0.0, 0.1268], ["C", 0.1667, 0.1667, 0.1268], ["C", 0.3333, 0.5, 0.1268], ["C", 0.5, 0.8333, 0.1268], ["C", 0.5, 0.3333, 0.1268], ["C", 0.6667, 0.6667, 0.1268], ["C", 0.8333, 0.0, 0.1268], ["C", 0.6667, 0.1667, 0.1268], ["C", 0.8333, 0.5, 0.1268], ["C", 0.0, 0.8333, 0.1268], ["C", 0.0, 0.3333, 0.1268], ["Si", 0.1667, 0.6667, 0.169], ["Si", 0.3333, 0.0, 0.169], ["Si", 0.1667, 0.1667, 0.169], ["Si", 0.3333, 0.5, 0.169], ["Si", 0.5, 0.8333, 0.169], ["Si", 0.5, 0.3333, 0.169], ["Si", 0.6667, 0.6667, 0.169], ["Si", 0.8333, 0.0, 0.169], ["Si", 0.6667, 0.1667, 0.169], ["Si", 0.8333, 0.5, 0.169], ["Si", 0.0, 0.8333, 0.169], ["Si", 0.0, 0.3333, 0.169], ["C", 1.0, 0.5, 0.1829], ["C", 0.1667, 0.8333, 0.1829], ["C", 0.0, 0.0, 0.1829], ["C", 0.1667, 0.3333, 0.1829], ["C", 0.3333, 0.6667, 0.1829], ["C", 0.3333, 0.1667, 0.1829], ["C", 0.5, 0.5, 0.1829], ["C", 0.6667, 0.8333, 0.1829], ["C", 0.5, 1.0, 0.1829], ["C", 0.6667, 0.3333, 0.1829], ["C", 0.8333, 0.6667, 0.1829], ["C", 0.8333, 0.1667, 0.1829], ["Si", 1.0, 0.5, 0.2253], ["Si", 0.1667, 0.8333, 0.2253], ["Si", 0.0, 0.0, 0.2253], ["Si", 0.1667, 0.3333, 0.2253], ["Si", 0.3333, 0.6667, 0.2253], ["Si", 0.3333, 0.1667, 0.2253], ["Si", 0.5, 0.5, 0.2253], ["Si", 0.6667, 0.8333, 0.2253], ["Si", 0.5, 1.0, 0.2253], ["Si", 0.6667, 0.3333, 0.2253], ["Si", 0.8333, 0.6667, 0.2253], ["Si", 0.8333, 0.1667, 0.2253], ["C", 0.1667, 0.6667, 0.2394], ["C", 0.3333, 0.0, 0.2394], ["C", 0.1667, 0.1667, 0.2394], ["C", 0.3333, 0.5, 0.2394], ["C", 0.5, 0.8333, 0.2394], ["C", 0.5, 0.3333, 0.2394], ["C", 0.6667, 0.6667, 0.2394], ["C", 0.8333, 0.0, 0.2394], ["C", 0.6667, 0.1667, 0.2394], ["C", 0.8333, 0.5, 0.2394], ["C", 0.0, 0.8333, 0.2394], ["C", 0.0, 0.3333, 0.2394], ["H", 0.1667, 0.6667, 0.2634], ["H", 0.3333, 0.0, 0.2634], ["H", 0.1667, 0.1667, 0.2634], ["H", 0.3333, 0.5, 0.2634], ["H", 0.5, 0.8333, 0.2634], ["H", 0.5, 0.3333, 0.2634], ["H", 0.6667, 0.6667, 0.2634], ["H", 0.8333, 0.0, 0.2634], ["H", 0.6667, 0.1667, 0.2634], ["H", 0.8333, 0.5, 0.2634], ["H", 0.0, 0.8333, 0.2634], ["H", 0.0, 0.3333, 0.2634], ["Ga", 0.4762, 0.6608, 0.9352], ["Be", 0.1372, 0.1267, 0.7731], ["O", 0.1735, 0.705, 0.6958], ["Ga", 0.8307, 0.8488, 0.6775], ["O", 0.6947, 0.6733, 0.6966], ["O", 0.0739, 0.1044, 0.8027], ["Be", 0.7131, 0.3044, 0.8485], ["Be", 0.9951, 0.3002, 0.7339], ["O", 0.2511, 0.8729, 0.796], ["O", 0.6516, 0.8222, 0.9624], ["O", 0.8949, 0.8395, 0.7467], ["O", 0.1526, 0.8535, 0.7407], ["O", 0.2037, 0.232, 0.6996], ["Ga", 0.767, 0.6412, 0.8995], ["Be", 0.9689, 0.1672, 0.7845], ["O", 0.9843, 0.4855, 0.9639], ["Be", 0.6423, 0.6754, 0.7289], ["Ga", 0.1726, 0.3924, 0.893], ["O", 0.6927, 0.3405, 0.9641], ["O", 0.515, 0.0478, 0.9653], ["O", 0.5735, 0.2954, 0.8632], ["Be", 0.9896, 0.9561, 0.9245], ["Be", 0.3695, 0.0429, 0.9522], ["O", 0.6617, 0.1733, 0.6978], ["O", 0.222, 0.8722, 0.9639], ["O", 0.9455, 0.6005, 0.7549], ["O", 0.5757, 0.9976, 0.8211], ["O", 0.1363, 0.0934, 0.9177], ["O", 0.5113, 0.3463, 0.6953], ["Ga", 0.0546, 0.7259, 0.8089], ["O", 0.2979, 0.8521, 0.8552], ["O", 0.3263, 0.4751, 0.9172], ["Ga", 0.0086, 0.6624, 0.6726], ["O", 0.4301, 0.7753, 0.9089], ["Be", 0.4769, 0.838, 0.735], ["O", 0.8821, 0.7125, 0.7981], ["Be", 0.0954, 0.2699, 0.6819], ["O", 0.5075, 0.4969, 0.6499], ["O", 0.4334, 0.515, 0.842], ["O", 0.8064, 0.1597, 0.9637], ["Be", 0.3873, 0.6829, 0.6813], ["O", 0.3621, 0.5462, 0.6995], ["Be", 0.1734, 0.1282, 0.8846], ["O", 0.1786, 0.3348, 0.6514], ["Ga", 0.6532, 0.9965, 0.6767], ["O", 0.8104, 0.0328, 0.7778], ["O", 0.4619, 0.8446, 0.6968], ["Ga", 0.7122, 0.9509, 0.813], ["Be", 0.8014, 0.9166, 0.9489], ["O", 0.7231, 0.2182, 0.9153], ["Ga", 0.4343, 0.1586, 0.8895], ["O", 0.3302, 0.1633, 0.6491], ["O", 0.5167, 0.0219, 0.6499], ["O", 0.1246, 0.2296, 0.8701], ["Ga", 0.4976, 0.1763, 0.6754], ["O", 0.0062, 0.8561, 0.6938], ["Ga", 0.8573, 0.3369, 0.6772], ["Be", 0.8386, 0.6795, 0.7638], ["Be", 0.0533, 0.4009, 0.9487], ["Be", 0.844, 0.3713, 0.8979], ["O", 0.4915, 0.9962, 0.7489], ["O", 0.8477, 0.5, 0.693], ["Be", 0.022, 0.8586, 0.7282], ["O", 0.8531, 0.9692, 0.8427], ["O", 0.0393, 0.8185, 0.844], ["Ga", 0.8523, 0.1531, 0.9213], ["Ga", 0.1313, 0.6685, 0.7366], ["O", 0.41, 0.2858, 0.9141], ["Be", 0.5075, 0.658, 0.8222], ["Be", 0.1929, 0.9184, 0.8558], ["Ga", 0.941, 0.4443, 0.7737], ["O", 0.8359, 0.6335, 0.9639], ["O", 0.7982, 0.9826, 0.7016], ["O", 0.8398, 0.6699, 0.6497], ["Be", 0.6718, 0.1917, 0.95], ["O", 0.5927, 0.5992, 0.9128], ["Ga", 0.5194, 0.414, 0.7639], ["O", 0.3493, 0.3993, 0.7507], ["Be", 0.8323, 0.4954, 0.9506], ["Ga", 0.7903, 0.9342, 0.7428], ["Ga", 0.5646, 0.4525, 0.8443], ["Ga", 0.3134, 0.8145, 0.9351], ["Be", 0.2765, 0.1877, 0.9342], ["O", 0.004, 0.3471, 0.9151], ["O", 0.8445, 0.2737, 0.7513], ["O", 0.9891, 0.3013, 0.6985], ["O", 0.3443, 0.6867, 0.9627], ["Ga", 0.8423, 0.7843, 0.8325], ["O", 0.9669, 0.2661, 0.814], ["Ga", 0.3019, 0.5365, 0.7393], ["O", 0.0225, 0.5348, 0.8103], ["O", 0.8589, 0.354, 0.8638], ["Ga", 0.3668, 0.3888, 0.6797], ["O", 0.3438, 0.6747, 0.6494], ["O", 0.8558, 0.5218, 0.9134], ["Be", 0.2282, 0.2411, 0.735], ["O", 0.8444, 0.9823, 0.9172], ["O", 0.7384, 0.6147, 0.8582], ["Ga", 0.2771, 0.7124, 0.8811], ["O", 0.7506, 0.3248, 0.8146], ["O", 0.5863, 0.2807, 0.7624], ["O", 0.3771, 0.0126, 0.9181], ["O", 0.1359, 0.3371, 0.964], ["O", 0.4814, 0.5002, 0.9618], ["O", 0.152, 0.8334, 0.6483], ["O", 0.2016, 0.5309, 0.8646], ["O", 0.0639, 0.2016, 0.752], ["Ga", 0.0148, 0.1504, 0.8367], ["O", 0.9952, 0.4991, 0.6492], ["Ga", 0.6821, 0.5073, 0.6785], ["Be", 0.3066, 0.547, 0.8397], ["O", 0.9467, 0.7966, 0.9105], ["O", 0.5451, 0.392, 0.8053], ["Be", 0.3201, 0.861, 0.692], ["O", 0.102, 0.4675, 0.7466], ["O", 0.2615, 0.0755, 0.867], ["O", 0.9537, 0.9604, 0.9628], ["O", 0.2626, 0.131, 0.7559], ["O", 0.331, 0.0132, 0.6932], ["O", 0.3253, 0.7146, 0.7481], ["Be", 0.0017, 0.6856, 0.9134], ["Be", 0.4581, 0.4433, 0.924], ["Be", 0.9178, 0.3765, 0.8287], ["O", 0.0045, 0.0009, 0.6503], ["O", 0.662, 0.3331, 0.6496], ["Ga", 0.6504, 0.1799, 0.7399], ["O", 0.3748, 0.6794, 0.8186], ["O", 0.6602, 0.7564, 0.8144], ["O", 0.6834, 0.8577, 0.6509], ["Be", 0.6311, 0.3168, 0.796], ["O", 0.5967, 0.7877, 0.7409], ["O", 0.1504, 0.6999, 0.9111], ["Ga", 0.3897, 0.8597, 0.8186], ["Ga", 0.315, 0.9889, 0.7592], ["Ga", 0.1703, 0.0016, 0.6717], ["O", 0.6694, 0.5856, 0.7527], ["O", 0.8184, 0.1718, 0.6508], ["O", 0.3259, 0.155, 0.9645]]}, "structure_after_r2scan": {"lattice_angstrom": [[9.228, 5.328, 0.0], [-9.228, 5.328, 0.0], [0.0, 0.0, 44.701]], "sites_fractional": [["Si", 0.0018, 0.4996, 0.6124], ["Si", 0.1662, 0.8327, 0.6115], ["Si", 0.0013, 0.0014, 0.6129], ["Si", 0.17, 0.3346, 0.6145], ["Si", 0.3368, 0.6684, 0.6139], ["Si", 0.334, 0.1671, 0.612], ["Si", 0.5013, 0.5002, 0.6132], ["Si", 0.6694, 0.8372, 0.6136], ["Si", 0.5038, 0.0033, 0.613], ["Si", 0.6669, 0.3335, 0.6124], ["Si", 0.8355, 0.6675, 0.6123], ["Si", 0.8322, 0.1683, 0.6136], ["C", 0.1685, 0.6668, 0.5991], ["C", 0.3349, 0.0002, 0.5991], ["C", 0.1675, 0.1676, 0.5992], ["C", 0.3347, 0.5003, 0.5996], ["C", 0.5029, 0.836, 0.5995], ["C", 0.5006, 0.3337, 0.5987], ["C", 0.6681, 0.6687, 0.5999], ["C", 0.8353, 0.0028, 0.5995], ["C", 0.6682, 0.1687, 0.5983], ["C", 0.8343, 0.5004, 0.5988], ["C", 0.0001, 0.8345, 0.5983], ["C", 0.0019, 0.3326, 0.5999], ["Si", 0.167, 0.6664, 0.5568], ["Si", 0.3338, 0.9999, 0.5567], ["Si", 0.1666, 0.1669, 0.5569], ["Si", 0.3333, 0.4997, 0.5572], ["Si", 0.5007, 0.8339, 0.5571], ["Si", 0.4999, 0.3332, 0.5566], ["Si", 0.6667, 0.6671, 0.5571], ["Si", 0.8336, 0.0006, 0.557], ["Si", 0.667, 0.1669, 0.5566], ["Si", 0.8333, 0.4998, 0.5567], ["Si", 0.9996, 0.8334, 0.5564], ["Si", 0.0004, 0.3328, 0.5572], ["C", 0.1667, 0.5, 0.5428], ["C", 0.3333, 0.8333, 0.5428], ["C", 0.1667, 1.0, 0.5428], ["C", 0.3333, 0.3333, 0.5428], ["C", 0.5, 0.6667, 0.5428], ["C", 0.5, 0.1667, 0.5428], ["C", 0.6667, 0.5, 0.5428], ["C", 0.8333, 0.8333, 0.5428], ["C", 0.6667, 1.0, 0.5428], ["C", 0.8333, 0.3333, 0.5428], ["C", 0.0, 0.6667, 0.5428], ["C", 0.0, 0.1667, 0.5428], ["Si", 0.1667, 0.5, 0.5004], ["Si", 0.3333, 0.8333, 0.5004], ["Si", 0.1667, 1.0, 0.5004], ["Si", 0.3333, 0.3333, 0.5004], ["Si", 0.5, 0.6667, 0.5004], ["Si", 0.5, 0.1667, 0.5004], ["Si", 0.6667, 0.5, 0.5004], ["Si", 0.8333, 0.8333, 0.5004], ["Si", 0.6667, 1.0, 0.5004], ["Si", 0.8333, 0.3333, 0.5004], ["Si", 0.0, 0.6667, 0.5004], ["Si", 0.0, 0.1667, 0.5004], ["C", 0.1667, 0.6667, 0.4863], ["C", 0.3333, 0.0, 0.4863], ["C", 0.1667, 0.1667, 0.4863], ["C", 0.3333, 0.5, 0.4863], ["C", 0.5, 0.8333, 0.4863], ["C", 0.5, 0.3333, 0.4863], ["C", 0.6667, 0.6667, 0.4863], ["C", 0.8333, 0.0, 0.4863], ["C", 0.6667, 0.1667, 0.4863], ["C", 0.8333, 0.5, 0.4863], ["C", 0.0, 0.8333, 0.4863], ["C", 0.0, 0.3333, 0.4863], ["Si", 0.1667, 0.6667, 0.4441], ["Si", 0.3333, 0.0, 0.4441], ["Si", 0.1667, 0.1667, 0.4441], ["Si", 0.3333, 0.5, 0.4441], ["Si", 0.5, 0.8333, 0.4441], ["Si", 0.5, 0.3333, 0.4441], ["Si", 0.6667, 0.6667, 0.4441], ["Si", 0.8333, 0.0, 0.4441], ["Si", 0.6667, 0.1667, 0.4441], ["Si", 0.8333, 0.5, 0.4441], ["Si", 0.0, 0.8333, 0.4441], ["Si", 0.0, 0.3333, 0.4441], ["C", 1.0, 0.5, 0.4301], ["C", 0.1667, 0.8333, 0.4301], ["C", 0.0, 0.0, 0.4301], ["C", 0.1667, 0.3333, 0.4301], ["C", 0.3333, 0.6667, 0.4301], ["C", 0.3333, 0.1667, 0.4301], ["C", 0.5, 0.5, 0.4301], ["C", 0.6667, 0.8333, 0.4301], ["C", 0.5, 1.0, 0.4301], ["C", 0.6667, 0.3333, 0.4301], ["C", 0.8333, 0.6667, 0.4301], ["C", 0.8333, 0.1667, 0.4301], ["Si", 1.0, 0.5, 0.3877], ["Si", 0.1667, 0.8333, 0.3877], ["Si", 0.0, 0.0, 0.3877], ["Si", 0.1667, 0.3333, 0.3877], ["Si", 0.3333, 0.6667, 0.3877], ["Si", 0.3333, 0.1667, 0.3877], ["Si", 0.5, 0.5, 0.3877], ["Si", 0.6667, 0.8333, 0.3877], ["Si", 0.5, 1.0, 0.3877], ["Si", 0.6667, 0.3333, 0.3877], ["Si", 0.8333, 0.6667, 0.3877], ["Si", 0.8333, 0.1667, 0.3877], ["C", 0.1667, 0.6667, 0.3736], ["C", 0.3333, 0.0, 0.3736], ["C", 0.1667, 0.1667, 0.3736], ["C", 0.3333, 0.5, 0.3736], ["C", 0.5, 0.8333, 0.3736], ["C", 0.5, 0.3333, 0.3736], ["C", 0.6667, 0.6667, 0.3736], ["C", 0.8333, 0.0, 0.3736], ["C", 0.6667, 0.1667, 0.3736], ["C", 0.8333, 0.5, 0.3736], ["C", 0.0, 0.8333, 0.3736], ["C", 0.0, 0.3333, 0.3736], ["H", 0.1667, 0.6667, 0.3497], ["H", 0.3333, 0.0, 0.3497], ["H", 0.1667, 0.1667, 0.3497], ["H", 0.3333, 0.5, 0.3497], ["H", 0.5, 0.8333, 0.3497], ["H", 0.5, 0.3333, 0.3497], ["H", 0.6667, 0.6667, 0.3497], ["H", 0.8333, 0.0, 0.3497], ["H", 0.6667, 0.1667, 0.3497], ["H", 0.8333, 0.5, 0.3497], ["H", 0.0, 0.8333, 0.3497], ["H", 0.0, 0.3333, 0.3497], ["Si", 0.9958, 0.4966, 0.0011], ["Si", 0.1741, 0.8373, 0.9999], ["Si", 0.9917, 0.9907, 0.9988], ["Si", 0.1599, 0.3327, 0.9997], ["Si", 0.332, 0.667, 0.9999], ["Si", 0.3296, 0.1659, 0.001], ["Si", 0.4951, 0.4984, 0.998], ["Si", 0.6597, 0.8275, 0.9999], ["Si", 0.5034, 0.008, 0.0018], ["Si", 0.6686, 0.3348, 0.001], ["Si", 0.8332, 0.6605, 0.999], ["Si", 0.8295, 0.1641, 0.0007], ["C", 0.1651, 0.6657, 0.0132], ["C", 0.3346, 0.0029, 0.0155], ["C", 0.1605, 0.1636, 0.0126], ["C", 0.3305, 0.4994, 0.0135], ["C", 0.4979, 0.835, 0.0137], ["C", 0.4986, 0.3336, 0.0129], ["C", 0.6652, 0.6639, 0.0129], ["C", 0.8289, 0.9961, 0.0135], ["C", 0.6683, 0.1691, 0.0156], ["C", 0.8326, 0.4985, 0.0155], ["C", 0.0016, 0.8308, 0.0128], ["C", 0.9954, 0.3307, 0.0149], ["Si", 0.1662, 0.6663, 0.0561], ["Si", 0.3335, 0.0005, 0.0569], ["Si", 0.165, 0.1657, 0.0557], ["Si", 0.3329, 0.5, 0.0559], ["Si", 0.4997, 0.8336, 0.0563], ["Si", 0.5, 0.3338, 0.0559], ["Si", 0.6664, 0.6658, 0.0556], ["Si", 0.8325, 0.9992, 0.0561], ["Si", 0.6673, 0.1674, 0.057], ["Si", 0.8332, 0.4996, 0.0568], ["Si", 0.0005, 0.8327, 0.0557], ["Si", 0.9988, 0.3327, 0.0566], ["C", 0.1667, 0.5, 0.0703], ["C", 0.3333, 0.8333, 0.0703], ["C", 0.1667, 1.0, 0.0703], ["C", 0.3333, 0.3333, 0.0703], ["C", 0.5, 0.6667, 0.0703], ["C", 0.5, 0.1667, 0.0703], ["C", 0.6667, 0.5, 0.0703], ["C", 0.8333, 0.8333, 0.0703], ["C", 0.6667, 1.0, 0.0703], ["C", 0.8333, 0.3333, 0.0703], ["C", 0.0, 0.6667, 0.0703], ["C", 0.0, 0.1667, 0.0703], ["Si", 0.1667, 0.5, 0.1127], ["Si", 0.3333, 0.8333, 0.1127], ["Si", 0.1667, 1.0, 0.1127], ["Si", 0.3333, 0.3333, 0.1127], ["Si", 0.5, 0.6667, 0.1127], ["Si", 0.5, 0.1667, 0.1127], ["Si", 0.6667, 0.5, 0.1127], ["Si", 0.8333, 0.8333, 0.1127], ["Si", 0.6667, 1.0, 0.1127], ["Si", 0.8333, 0.3333, 0.1127], ["Si", 0.0, 0.6667, 0.1127], ["Si", 0.0, 0.1667, 0.1127], ["C", 0.1667, 0.6667, 0.1268], ["C", 0.3333, 0.0, 0.1268], ["C", 0.1667, 0.1667, 0.1268], ["C", 0.3333, 0.5, 0.1268], ["C", 0.5, 0.8333, 0.1268], ["C", 0.5, 0.3333, 0.1268], ["C", 0.6667, 0.6667, 0.1268], ["C", 0.8333, 0.0, 0.1268], ["C", 0.6667, 0.1667, 0.1268], ["C", 0.8333, 0.5, 0.1268], ["C", 0.0, 0.8333, 0.1268], ["C", 0.0, 0.3333, 0.1268], ["Si", 0.1667, 0.6667, 0.169], ["Si", 0.3333, 0.0, 0.169], ["Si", 0.1667, 0.1667, 0.169], ["Si", 0.3333, 0.5, 0.169], ["Si", 0.5, 0.8333, 0.169], ["Si", 0.5, 0.3333, 0.169], ["Si", 0.6667, 0.6667, 0.169], ["Si", 0.8333, 0.0, 0.169], ["Si", 0.6667, 0.1667, 0.169], ["Si", 0.8333, 0.5, 0.169], ["Si", 0.0, 0.8333, 0.169], ["Si", 0.0, 0.3333, 0.169], ["C", 1.0, 0.5, 0.1829], ["C", 0.1667, 0.8333, 0.1829], ["C", 0.0, 0.0, 0.1829], ["C", 0.1667, 0.3333, 0.1829], ["C", 0.3333, 0.6667, 0.1829], ["C", 0.3333, 0.1667, 0.1829], ["C", 0.5, 0.5, 0.1829], ["C", 0.6667, 0.8333, 0.1829], ["C", 0.5, 1.0, 0.1829], ["C", 0.6667, 0.3333, 0.1829], ["C", 0.8333, 0.6667, 0.1829], ["C", 0.8333, 0.1667, 0.1829], ["Si", 1.0, 0.5, 0.2253], ["Si", 0.1667, 0.8333, 0.2253], ["Si", 0.0, 0.0, 0.2253], ["Si", 0.1667, 0.3333, 0.2253], ["Si", 0.3333, 0.6667, 0.2253], ["Si", 0.3333, 0.1667, 0.2253], ["Si", 0.5, 0.5, 0.2253], ["Si", 0.6667, 0.8333, 0.2253], ["Si", 0.5, 1.0, 0.2253], ["Si", 0.6667, 0.3333, 0.2253], ["Si", 0.8333, 0.6667, 0.2253], ["Si", 0.8333, 0.1667, 0.2253], ["C", 0.1667, 0.6667, 0.2394], ["C", 0.3333, 0.0, 0.2394], ["C", 0.1667, 0.1667, 0.2394], ["C", 0.3333, 0.5, 0.2394], ["C", 0.5, 0.8333, 0.2394], ["C", 0.5, 0.3333, 0.2394], ["C", 0.6667, 0.6667, 0.2394], ["C", 0.8333, 0.0, 0.2394], ["C", 0.6667, 0.1667, 0.2394], ["C", 0.8333, 0.5, 0.2394], ["C", 0.0, 0.8333, 0.2394], ["C", 0.0, 0.3333, 0.2394], ["H", 0.1667, 0.6667, 0.2634], ["H", 0.3333, 0.0, 0.2634], ["H", 0.1667, 0.1667, 0.2634], ["H", 0.3333, 0.5, 0.2634], ["H", 0.5, 0.8333, 0.2634], ["H", 0.5, 0.3333, 0.2634], ["H", 0.6667, 0.6667, 0.2634], ["H", 0.8333, 0.0, 0.2634], ["H", 0.6667, 0.1667, 0.2634], ["H", 0.8333, 0.5, 0.2634], ["H", 0.0, 0.8333, 0.2634], ["H", 0.0, 0.3333, 0.2634], ["Ga", 0.4723, 0.6514, 0.9358], ["Be", 0.1421, 0.1236, 0.7733], ["O", 0.177, 0.7022, 0.6953], ["Ga", 0.8331, 0.8456, 0.6767], ["O", 0.6975, 0.6705, 0.6961], ["O", 0.076, 0.0991, 0.8027], ["Be", 0.709, 0.2919, 0.8489], ["Be", 0.9985, 0.295, 0.7336], ["O", 0.2488, 0.8616, 0.7954], ["O", 0.6501, 0.8196, 0.9624], ["O", 0.8989, 0.835, 0.7469], ["O", 0.1569, 0.8509, 0.74], ["O", 0.206, 0.2293, 0.6996], ["Ga", 0.7644, 0.6348, 0.8997], ["Be", 0.9694, 0.1585, 0.7845], ["O", 0.9831, 0.482, 0.9637], ["Be", 0.6436, 0.67, 0.7282], ["Ga", 0.168, 0.3813, 0.8933], ["O", 0.6919, 0.3376, 0.964], ["O", 0.5139, 0.0453, 0.9653], ["O", 0.5693, 0.2832, 0.8629], ["Be", 0.9878, 0.9497, 0.9249], ["Be", 0.3658, 0.0348, 0.9524], ["O", 0.6652, 0.1711, 0.6976], ["O", 0.2213, 0.8671, 0.9639], ["O", 0.9523, 0.5986, 0.755], ["O", 0.5712, 0.9815, 0.8202], ["O", 0.1346, 0.0863, 0.9176], ["O", 0.5138, 0.3437, 0.6951], ["Ga", 0.0514, 0.715, 0.8081], ["O", 0.2949, 0.8396, 0.8549], ["O", 0.3228, 0.4661, 0.917], ["Ga", 0.0116, 0.6596, 0.6723], ["O", 0.4272, 0.7661, 0.9091], ["Be", 0.4806, 0.8341, 0.7344], ["O", 0.8769, 0.6988, 0.7979], ["Be", 0.0982, 0.2669, 0.6816], ["O", 0.5098, 0.4951, 0.6498], ["O", 0.4298, 0.5022, 0.8418], ["O", 0.8047, 0.1565, 0.9636], ["Be", 0.3914, 0.68, 0.6809], ["O", 0.3657, 0.543, 0.699], ["Be", 0.1701, 0.1176, 0.8844], ["O", 0.1807, 0.3327, 0.6513], ["Ga", 0.6564, 0.9945, 0.6762], ["O", 0.8118, 0.0244, 0.7775], ["O", 0.4651, 0.8416, 0.6964], ["Ga", 0.7091, 0.9373, 0.8121], ["Be", 0.7995, 0.9131, 0.9489], ["O", 0.7175, 0.2117, 0.9152], ["Ga", 0.4305, 0.1477, 0.8896], ["O", 0.3318, 0.1627, 0.6492], ["O", 0.5179, 0.0202, 0.6498], ["O", 0.1217, 0.2192, 0.8701], ["Ga", 0.5, 0.1738, 0.6751], ["O", 0.0086, 0.8543, 0.6937], ["Ga", 0.8604, 0.3344, 0.6769], ["Be", 0.8395, 0.6742, 0.7634], ["Be", 0.0501, 0.3948, 0.9489], ["Be", 0.8376, 0.3645, 0.898], ["O", 0.4944, 0.9914, 0.7484], ["O", 0.8504, 0.4975, 0.6928], ["Be", 0.0254, 0.8557, 0.7279], ["O", 0.8508, 0.9571, 0.8417], ["O", 0.0372, 0.8078, 0.8432], ["Ga", 0.8469, 0.1464, 0.9215], ["Ga", 0.1365, 0.6663, 0.736], ["O", 0.4073, 0.2784, 0.9134], ["Be", 0.5025, 0.643, 0.8214], ["Be", 0.1903, 0.9063, 0.8553], ["Ga", 0.9463, 0.4398, 0.7727], ["O", 0.8358, 0.6307, 0.9637], ["O", 0.8009, 0.9791, 0.7013], ["O", 0.8412, 0.6681, 0.6496], ["Be", 0.6689, 0.1879, 0.9503], ["O", 0.5889, 0.5911, 0.9124], ["Ga", 0.5227, 0.409, 0.7633], ["O", 0.3523, 0.3956, 0.7505], ["Be", 0.8314, 0.4915, 0.9509], ["Ga", 0.7936, 0.9289, 0.7422], ["Ga", 0.5631, 0.4424, 0.8441], ["Ga", 0.3099, 0.8062, 0.9352], ["Be", 0.2748, 0.1828, 0.934], ["O", 0.0009, 0.3387, 0.9155], ["O", 0.8489, 0.2682, 0.751], ["O", 0.9916, 0.2978, 0.6983], ["O", 0.3403, 0.6796, 0.9627], ["Ga", 0.8391, 0.7719, 0.8322], ["O", 0.9649, 0.2565, 0.814], ["Ga", 0.3062, 0.533, 0.7387], ["O", 0.018, 0.5233, 0.8101], ["O", 0.8558, 0.3448, 0.864], ["Ga", 0.3688, 0.3846, 0.679], ["O", 0.3453, 0.674, 0.6492], ["O", 0.8529, 0.5153, 0.9135], ["Be", 0.2312, 0.2371, 0.7349], ["O", 0.8417, 0.977, 0.9171], ["O", 0.7357, 0.6048, 0.8584], ["Ga", 0.275, 0.7022, 0.8812], ["O", 0.7455, 0.3109, 0.8153], ["O", 0.593, 0.2779, 0.7621], ["O", 0.3736, 0.0037, 0.9183], ["O", 0.1349, 0.3335, 0.9641], ["O", 0.4793, 0.4983, 0.9619], ["O", 0.1534, 0.8317, 0.6482], ["O", 0.2004, 0.5207, 0.8648], ["O", 0.0665, 0.1963, 0.7521], ["Ga", 0.0114, 0.1398, 0.8366], ["O", 0.9974, 0.4971, 0.6491], ["Ga", 0.6849, 0.5047, 0.678], ["Be", 0.3037, 0.5344, 0.8398], ["O", 0.9446, 0.7907, 0.9104], ["O", 0.5464, 0.3853, 0.8049], ["Be", 0.3234, 0.8584, 0.6912], ["O", 0.1061, 0.4631, 0.7459], ["O", 0.2569, 0.0627, 0.867], ["O", 0.9514, 0.9561, 0.9628], ["O", 0.2672, 0.1279, 0.756], ["O", 0.3335, 0.0101, 0.6928], ["O", 0.3295, 0.7111, 0.7476], ["Be", 0.9994, 0.6794, 0.9136], ["Be", 0.4548, 0.4362, 0.9228], ["Be", 0.913, 0.3653, 0.8283], ["O", 0.0052, 0.9985, 0.6501], ["O", 0.6634, 0.3316, 0.6496], ["Ga", 0.6545, 0.1746, 0.7398], ["O", 0.3691, 0.6633, 0.8178], ["O", 0.6559, 0.7428, 0.8138], ["O", 0.6839, 0.8547, 0.6507], ["Be", 0.6321, 0.3097, 0.7959], ["O", 0.5995, 0.7828, 0.7404], ["O", 0.1474, 0.6921, 0.9109], ["Ga", 0.3849, 0.8442, 0.8181], ["Ga", 0.3177, 0.9833, 0.7591], ["Ga", 0.1721, 0.999, 0.6714], ["O", 0.6723, 0.5805, 0.7518], ["O", 0.8198, 0.1694, 0.6506], ["O", 0.3236, 0.1493, 0.9642]]}, "definitions": "The barrier for holes is the channel's valence edge less the insulator's, and that for electrons is the insulator's conduction edge less the channel's. By our own rule, the glass's valence edge passes over one filled level for every 20 anions, which in oxides usually puts it 0.2 to 0.7 eV under the highest, and with nitrogen can put it further. Its conduction edge passes over up to as many empty levels that are spread over fewer than ten atoms.", "run_times": ["r²SCAN and HSE06 on the channel's crystal (8 atoms): 8 s on 16 vCPUs (Intel Xeon).", "melt, quench and vibrations of the glass with PET-MAD, 6 runs (135 atoms): 3,420 to 3,479 s each on 4 vCPUs (AMD EPYC).", "r²SCAN relaxation of the glass in the DFT code, 6 runs (135 atoms): 154 to 451 s each on 16 vCPUs (AMD EPYC).", "levels of the glass in the DFT code, once with HSE06 and twice with dielectric-dependent PBE0, 6 runs (135 atoms): 289 to 646 s each on 16 vCPUs (AMD EPYC, Intel Xeon).", "melt and quench of the insulator on the channel with PET-MAD, 10 runs (306 atoms): 882 to 3,652 s each on 16 vCPUs (AMD EPYC, Intel Xeon).", "r²SCAN relaxation of the stack in the DFT code, 10 runs (402 atoms): 173 to 358 s each on 16 vCPUs (AMD EPYC, Intel Xeon)."]}